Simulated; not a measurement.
{"material": "amorphous SiO₂/largely crystalline HfO₂ with an oxide layer of 75% Al and 25% Ac", "family": "dipole layers between amorphous silica and largely crystalline hafnia", "design": {"dopant": "Ac", "codopant": "Al", "share": 75}, "added_cations_1e14_per_cm2": {"Ac": 1.81, "Al": 5.44}, "method": "Learned potentials made this structure. NEP89 quenched the two films, and PET-MAD relaxed them, and then, with every mass set to 25 u, melted the middle of the stack at 5000 K, held it at 3200 K for 4.5 ps, cooled it to 1400 K in 9 ps and then to 100 K, and relaxed it. r²SCAN at 500 eV (PAW, Γ point, dipole correction) then relaxed it for up to 12 steps, towards 0.12 eV/Å. Atoms tagged 0 stayed where the potentials put them, and those tagged 2 moved as one body. The undoped stacks' and crystalline oxides' values were calculated beforehand in the DFT code, with the same PAW files. A threshold shift is the vacuum step of a blank, which is the same stack with a layer of HfO₂, less this stack's.", "check_against_measurements": "This method missed its check: for six elements, differences between mean shifts were 0.32 V off, where 0.25 was allowed and predicting no change gives 0.44. That supports a large change's direction, and not its size. The other quantities are unchecked. No measured shift was compared for Ac. Measured with Al alone, in other stacks: +40 mV for each 10¹⁴/cm² (Suarez-Segovia et al., IEEE Electron Device Letters), and +0.12 V for 0.56 nm of its oxide (Zheng et al., IEEE Transactions on Electron Devices, 2022).", "limits": "There is no silicon channel, gate metal or fixed charge, and the layer was put at the interface by hand. The potentials have no explicit long-range electrostatics. PET-MAD's energies favour large dipoles more than r²SCAN's do, so it probably exaggerates differences between layers. The slab's free faces can set its gap. The melt's height is fixed by an assumed volume for each oxide, which the added thickness mostly repeats.", "note": "This is one small glass. Its step scatters from glass to glass by 0.6 to 1.2 V, depending on the layer, so only the mean of many is a prediction. A state's shares are as the DFT code divides it among the atoms, and another division would give other shares.", "zero_of_the_shifts": "The blank only adds HfO₂ to HfO₂, which should shift nothing, yet its vacuum step lies 0.26 ± 0.05 V from that of the stack with no layer, for an unknown cause. So the zero of these shifts is unsure by about that much, and those from the blank were mostly more negative than the measured ones. This layer's mean shift is negative from the blank and positive from the stack with no layer, so the calculation doesn't show which way it moves a threshold.", "threshold_shift_of_all_cells_V": {"mean": -0.082, "standard_error": 0.082, "cells": 128, "mean_from_the_stack_with_no_layer": 0.183}, "r2SCAN": {"vacuum_step_hafnia_less_silica_eV": -1.263, "slab_gap_eV": 4.338, "highest_filled_state_shares": {"Si": 0.0, "O": 0.96, "Hf": 0.04, "Al": 0.0, "Ac": 0.0}, "lowest_empty_state_shares": {"Si": 0.0, "O": 0.41, "Hf": 0.59, "Al": 0.0, "Ac": 0.0}, "threshold_shift_V": -0.11, "largest_force_left_eV_per_angstrom": 1.073, "dopants": {"Ac": {"effective_coordination_number": 6.35, "oxygen_bond_angstrom": 2.615, "share_of_its_oxygens_on_Si": 0.33, "share_of_its_oxygens_on_Hf": 0.53}, "Al": {"effective_coordination_number": 4.14, "oxygen_bond_angstrom": 1.802, "share_of_its_oxygens_on_Si": 0.56, "share_of_its_oxygens_on_Hf": 0.22}}, "Si_O_Si_bridges": 43, "oxygens_on_one_Si": 11, "O_O_bonds": 0}, "structure_from_the_learned_potentials": {"cell_angstrom": [10.5, 10.5, 29.0], "elements": "Si Si Si O Si O Si O O O O Si Si Si Si O O Si O Si Si O O Si O Si O O Si O O Si O Si O Si Si O Si Si Si O O O O O O O O Si O O O O Si O O O O O O O O O O O O O O O O O O Hf Hf O O O O O O O O O Hf O O O O O O O O Hf O O O Hf O Hf O O Hf O Hf Hf Hf O O O Hf O O Hf Hf O O Hf O O Hf Hf O O O Hf Hf O O Hf Hf O Hf O O O O Hf Hf O O Hf O O Al O Al Al O O O Al O O Al Ac Al Ac O O O O O O", "tags": "10111100011101110101110110100110100001000111000001010100100100000101011121111211211122212221211122121122112222222211222211212111121121211212122111111111111111111111", "positions_angstrom": [[4.088, 0.12, 13.659], [4.583, 10.281, 6.405], [4.468, 6.256, 10.752], [1.606, 2.468, 13.011], [9.344, 9.048, 13.937], [8.316, 3.959, 10.351], [7.96, 3.932, 8.791], [3.571, 0.845, 5.647], [2.392, 4.998, 7.909], [2.493, 5.116, 12.693], [5.738, 6.894, 9.946], [8.425, 6.817, 12.327], [2.43, 1.911, 6.164], [5.382, 2.846, 13.488], [4.506, 3.128, 10.684], [2.969, 0.645, 10.101], [4.439, 0.126, 8.008], [1.317, 4.049, 12.752], [9.932, 1.533, 7.664], [9.206, 3.972, 11.669], [9.979, 10.36, 11.024], [4.421, 6.783, 12.296], [4.771, 2.489, 9.186], [2.258, 1.325, 11.473], [4.764, 4.689, 10.668], [3.667, 1.329, 8.81], [3.11, 6.573, 9.993], [2.744, 3.464, 5.736], [8.448, 7.494, 6.962], [9.445, 7.299, 13.631], [6.718, 2.559, 14.298], [3.612, 7.319, 6.692], [3.45, 10.028, 15.03], [7.721, 10.218, 6.224], [0.664, 5.128, 6.044], [2.115, 6.365, 8.741], [6.062, 6.389, 8.431], [8.983, 2.679, 12.569], [2.249, 4.91, 6.285], [8.604, 1.15, 8.517], [9.87, 1.815, 6.06], [2.971, 2.81, 11.121], [0.05, 9.054, 10.235], [8.981, 7.112, 10.849], [9.361, 3.34, 5.722], [0.924, 1.578, 5.595], [7.606, 2.42, 8.332], [9.434, 7.773, 8.24], [8.337, 8.736, 5.922], [10.048, 7.611, 9.705], [4.711, 6.505, 7.571], [5.486, 2.591, 11.879], [7.852, 10.403, 7.836], [9.304, 9.762, 12.438], [9.651, 4.77, 6.466], [9.295, 4.494, 8.039], [0.682, 6.493, 9.479], [6.132, 10.405, 5.879], [3.072, 6.178, 5.636], [8.379, 4.521, 15.167], [4.128, 8.732, 6.106], [7.008, 7.414, 7.656], [8.808, 6.131, 6.132], [6.715, 4.896, 8.42], [2.352, 7.602, 7.702], [0.69, 0.876, 11.305], [8.712, 0.802, 5.48], [2.832, 0.283, 12.634], [2.51, 1.845, 7.791], [8.946, 0.686, 10.05], [7.022, 7.408, 12.72], [0.286, 4.247, 11.488], [8.692, 1.835, 23.446], [2.592, 6.888, 19.432], [5.89, 1.68, 18.114], [0.688, 7.109, 18.778], [4.541, 10.406, 17.682], [8.662, 3.586, 21.492], [0.485, 4.469, 14.139], [9.585, 3.437, 17.971], [1.007, 8.821, 23.52], [4.735, 8.737, 19.909], [4.722, 5.425, 19.854], [1.35, 3.017, 16.591], [4.816, 5.323, 21.976], [8.696, 8.827, 23.456], [8.659, 0.074, 21.5], [7.268, 0.234, 17.625], [5.936, 3.576, 21.68], [3.446, 1.828, 23.458], [8.665, 7.085, 21.49], [4.706, 1.7, 19.797], [0.692, 7.08, 21.69], [0.619, 1.955, 18.225], [2.11, 8.334, 16.653], [7.403, 5.755, 18.904], [3.448, 8.818, 23.446], [7.406, 7.076, 23.072], [2.2, 2.024, 19.453], [10.072, 5.331, 21.977], [7.326, 1.94, 19.536], [0.1, 9.536, 14.761], [7.4, 3.581, 23.072], [3.413, 7.057, 21.498], [5.811, 7.275, 19.104], [3.253, 0.136, 19.248], [10.072, 8.826, 21.989], [3.406, 0.08, 21.501], [3.407, 3.568, 21.492], [3.446, 5.314, 23.452], [10.073, 1.829, 21.984], [1.005, 1.829, 23.514], [1.003, 5.329, 23.51], [7.404, 0.078, 23.08], [7.678, 8.963, 16.812], [0.124, 5.805, 16.188], [0.684, 3.579, 21.694], [2.157, 0.074, 23.089], [6.257, 8.824, 23.504], [0.685, 0.076, 21.706], [8.267, 3.877, 19.41], [3.972, 8.605, 16.39], [6.251, 5.327, 23.501], [4.504, 3.23, 17.679], [8.693, 5.335, 23.443], [0.695, 9.008, 17.891], [3.494, 3.64, 19.393], [9.885, 0.248, 17.83], [9.891, 1.743, 19.899], [2.156, 7.071, 23.083], [9.165, 7.103, 19.26], [2.154, 8.974, 19.409], [4.815, 1.828, 21.982], [9.87, 9.013, 19.853], [6.253, 1.834, 23.505], [1.816, 0.344, 17.635], [7.47, 8.511, 19.116], [4.824, 8.822, 21.979], [8.565, 0.191, 19.39], [5.931, 0.078, 21.695], [9.272, 2.103, 15.432], [2.156, 3.575, 23.081], [5.938, 7.073, 21.681], [9.699, 5.246, 19.935], [3.689, 5.702, 13.805], [7.073, 3.307, 17.347], [8.38, 2.879, 14.143], [9.733, 5.647, 14.723], [4.388, 1.682, 14.065], [2.161, 4.97, 19.046], [4.961, 4.378, 13.913], [1.41, 4.67, 15.886], [8.601, 5.219, 12.595], [4.016, 7.024, 17.953], [8.653, 3.342, 16.521], [1.218, 1.065, 14.937], [5.448, 7.906, 13.238], [5.374, 5.038, 16.358], [9.325, 8.041, 17.339], [4.591, 7.239, 14.725], [5.227, 9.623, 13.155], [3.03, 5.204, 15.46], [8.001, 9.16, 14.849], [6.091, 7.766, 16.974]]}, "structure_after_r2SCAN": {"cell_angstrom": [10.5, 10.5, 29.0], "elements": "Si Si Si O Si O Si O O O O Si Si Si Si O O Si O Si Si O O Si O Si O O Si O O Si O Si O Si Si O Si Si Si O O O O O O O O Si O O O O Si O O O O O O O O O O O O O O O O O O Hf Hf O O O O O O O O O Hf O O O O O O O O Hf O O O Hf O Hf O O Hf O Hf Hf Hf O O O Hf O O Hf Hf O O Hf O O Hf Hf O O O Hf Hf O O Hf Hf O Hf O O O O Hf Hf O O Hf O O Al O Al Al O O O Al O O Al Ac Al Ac O O O O O O", "tags": "10111100011101110101110110100110100001000111000001010100100100000101011121111211211122212221211122121122112222222211222211212111121121211212122111111111111111111111", "positions_angstrom": [[4.279, 0.094, 13.472], [4.583, 10.281, 6.405], [4.489, 6.261, 10.739], [1.711, 2.387, 12.929], [9.564, 9.126, 13.815], [8.32, 4.043, 10.36], [7.96, 3.932, 8.791], [3.571, 0.845, 5.647], [2.392, 4.998, 7.909], [2.698, 5.008, 12.448], [5.741, 6.929, 9.935], [8.581, 6.877, 12.252], [2.43, 1.911, 6.164], [5.546, 2.823, 13.409], [4.609, 3.137, 10.672], [2.996, 0.641, 10.099], [4.439, 0.126, 8.008], [1.508, 3.955, 12.514], [9.932, 1.533, 7.664], [9.337, 3.928, 11.597], [10.05, 10.391, 10.95], [4.49, 6.797, 12.3], [4.771, 2.489, 9.186], [2.316, 1.311, 11.486], [4.833, 4.708, 10.631], [3.667, 1.329, 8.81], [3.121, 6.568, 9.992], [2.744, 3.464, 5.736], [8.448, 7.494, 6.962], [9.623, 7.395, 13.511], [6.795, 2.461, 14.349], [3.612, 7.319, 6.692], [3.85, 10.045, 14.926], [7.721, 10.218, 6.224], [0.664, 5.128, 6.044], [2.115, 6.365, 8.741], [6.062, 6.389, 8.431], [8.972, 2.724, 12.564], [2.249, 4.91, 6.285], [8.604, 1.15, 8.517], [9.87, 1.815, 6.06], [3.09, 2.79, 11.136], [0.143, 9.103, 10.143], [8.986, 7.213, 10.757], [9.361, 3.34, 5.722], [0.924, 1.578, 5.595], [7.606, 2.42, 8.332], [9.434, 7.773, 8.24], [8.337, 8.736, 5.922], [10.101, 7.665, 9.664], [4.711, 6.505, 7.571], [5.697, 2.636, 11.79], [7.852, 10.403, 7.836], [9.347, 9.776, 12.32], [9.651, 4.77, 6.466], [9.295, 4.494, 8.039], [0.694, 6.499, 9.49], [6.132, 10.405, 5.879], [3.072, 6.178, 5.636], [8.375, 4.613, 14.901], [4.128, 8.732, 6.106], [7.008, 7.414, 7.656], [8.808, 6.131, 6.132], [6.715, 4.896, 8.42], [2.352, 7.602, 7.702], [0.745, 0.901, 11.246], [8.712, 0.802, 5.48], [2.909, 0.197, 12.59], [2.51, 1.845, 7.791], [8.973, 0.715, 10.036], [7.135, 7.261, 12.717], [0.433, 4.012, 11.267], [9.317, 2.034, 23.348], [3.106, 7.059, 19.378], [6.536, 1.929, 18.004], [1.245, 7.264, 18.659], [5.142, 10.617, 17.56], [9.287, 3.784, 21.393], [0.721, 4.545, 13.879], [10.175, 3.573, 17.974], [1.632, 9.02, 23.421], [5.356, 8.958, 19.811], [5.356, 5.602, 19.757], [1.769, 3.119, 16.422], [5.441, 5.522, 21.878], [9.32, 9.026, 23.357], [9.284, 0.273, 21.401], [7.862, 0.427, 17.562], [6.561, 3.775, 21.581], [4.071, 2.026, 23.36], [9.29, 7.284, 21.392], [5.346, 1.915, 19.685], [1.317, 7.278, 21.592], [1.22, 2.148, 18.175], [2.543, 8.482, 16.552], [8.004, 5.99, 18.839], [4.072, 9.017, 23.348], [8.031, 7.275, 22.974], [2.852, 2.231, 19.335], [10.697, 5.53, 21.879], [7.95, 2.14, 19.461], [0.397, 9.597, 14.503], [8.025, 3.78, 22.974], [4.038, 7.256, 21.4], [6.359, 7.437, 19.003], [3.897, 0.315, 19.13], [10.697, 9.025, 21.89], [4.031, 0.279, 21.403], [4.032, 3.766, 21.394], [4.07, 5.513, 23.354], [10.697, 2.027, 21.886], [1.63, 2.028, 23.416], [1.627, 5.528, 23.412], [8.028, 0.277, 22.982], [8.174, 9.115, 16.795], [-0.066, 5.381, 15.992], [1.309, 3.778, 21.595], [2.782, 0.273, 22.991], [6.881, 9.023, 23.405], [1.31, 0.275, 21.608], [8.836, 4.096, 19.317], [4.431, 8.683, 16.306], [6.876, 5.526, 23.403], [5.106, 3.446, 17.545], [9.317, 5.534, 23.344], [1.261, 9.212, 17.888], [4.131, 3.839, 19.288], [10.491, 0.466, 17.707], [10.535, 1.875, 19.832], [2.78, 7.269, 22.984], [9.714, 7.287, 19.169], [2.752, 9.153, 19.356], [5.44, 2.027, 21.883], [10.464, 9.21, 19.754], [6.878, 2.033, 23.407], [2.42, 0.505, 17.597], [8.042, 8.692, 19.017], [5.448, 9.021, 21.881], [9.17, 0.407, 19.288], [6.556, 0.276, 21.597], [9.642, 2.398, 15.407], [2.781, 3.774, 22.982], [6.563, 7.272, 21.583], [10.289, 5.45, 19.851], [3.81, 5.605, 13.639], [7.727, 3.631, 17.332], [8.461, 2.836, 14.194], [9.797, 5.576, 14.297], [4.462, 1.693, 13.827], [2.73, 5.125, 19.062], [5.137, 4.368, 13.808], [1.573, 4.688, 15.612], [9.062, 5.317, 12.553], [4.49, 7.211, 17.9], [9.345, 3.847, 16.423], [1.598, 1.031, 14.967], [5.609, 7.931, 13.167], [5.963, 5.172, 16.099], [9.879, 8.252, 17.241], [4.984, 7.372, 14.747], [5.398, 9.631, 12.868], [3.118, 5.408, 15.25], [8.282, 9.274, 14.797], [6.616, 7.875, 16.926]]}, "run_times": ["melt and quench of 2 cells with the learned potential PET-MAD, 64 runs (164 atoms): 2,962 to 7,570 s each on 4 vCPUs (AMD EPYC).", "r²SCAN relaxation, 128 runs (164 atoms): 256 to 1,338 s each on 16 vCPUs (AMD EPYC, Intel Xeon).", "HSE06 single point, 4 runs (164 atoms): 573 to 1,251 s each on 16 vCPUs (AMD EPYC, Intel Xeon)."]}